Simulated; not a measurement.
{"material": "amorphous Ti₀.₇Al₀.₃O₁.₈₅ on Si₃Ge", "family": "amorphous insulators on silicon, germanium and other cubic channels", "design": {"channel": "Si3Ge", "host": "Ti", "guest": "Al", "share": 0.3, "nitrogen": 0}, "what": "one cell of amorphous Ti₀.₇Al₀.₃O₁.₈₅", "formula": "Al12Ti28O74", "method": "Quenched from the melt with the learned potential PET-MAD, which also gave the vibrations, and relaxed with its cell in r²SCAN (our DFT code). The gap with vibrations is from one snapshot, so its difference from the gap at rest is noisy. A gap is at Γ. It passes over one filled level for every 20 anions, and up to as many empty ones that are spread over fewer than ten atoms. The number of empty levels that are passed over is 0 in r²SCAN, 0 in HSE06, and in dielectric-dependent PBE0 0 at rest and 1 in the snapshot. So those four gaps may not all end on the same level. With no empty level passed over in each, and the same filled ones, the gaps would be 3.36, 4.55, 5.43 and 5.03 eV. Our DFT code is version 0.2.0, and VASP is version 6.6.1, in our patched build r10. PET-MAD gives forces in two ways, as the gradient of its energy and by a quicker direct prediction, which needn't agree with it. This cell was quenched with the gradient, and the glasses in the method's own check against measurements with the direct forces. The optical permittivity is from r²SCAN in VASP.", "check_against_measurements": {"summary": "This method failed its check, against internal photoemission from one group on 12 channels and photoemission from seven groups on silicon. Between channels, a change in the insulator's conduction edge over the channel's valence edge was 0.68 eV off (root mean square), where 0.5 was allowed and predicting no change gives 0.70. A change of insulator was 0.69 eV off for electrons, against 0.64, and 0.87 for holes, against 0.92. Without silica, both were about twice as far off as predicting no change. Against internal photoemission, the conduction edges of insulators other than silica lay 0.5 eV too low on silicon, on average, and 0.5 eV too high on germanium. Barriers for holes were 0.7 eV too high on average, and Al₂O₃'s and HfO₂'s on silicon 0.9 to 2.3 eV too high. Nine of the alloy channels weren't compared, SiGe among them. The channel's gap, which the barrier for electrons subtracts, is unchecked, as are the density, the permittivity and the bonds.", "properties": {}}, "caveats": ["By our own rule, a cell is partly crystallised if its cations' strongest Bragg peak is over half a perfect crystal's. Glassy ones have 0.15 to 0.4 of it, and some lie between.", "The hybrid's gaps of these glasses can miss those of real films by about 2 eV either way. Silica's is 9.9 eV against a measured 8.9 (Afanas'ev and Stesmans, 2000)."], "quench_ps": 14.1, "partly_crystallised": false, "density_g_cm3": 3.069, "optical_permittivity_zz": 3.829, "gap_ev": {"r2scan": 3.356, "hse06": 4.547, "dielectric_dependent_pbe0": 5.429, "dielectric_dependent_pbe0_with_vibrations": 5.105}, "cations": {"Al": {"anions_around": 4.5, "median_bond_angstrom": 1.804}, "Ti": {"anions_around": 5.071, "median_bond_angstrom": 1.904}}, "largest_force_left_ev_angstrom": 0.053, "structure_from_learned_potential": {"lattice_angstrom": [[11.622, 0.0, 0.0], [0.0, 11.622, 0.0], [0.0, 0.0, 11.622]], "sites_fractional": [["Al", 0.8722, 0.2439, 0.3156], ["O", 0.6714, 0.3761, 0.5556], ["O", 0.4282, 0.385, 0.5897], ["O", 0.7788, 0.8535, 0.7369], ["O", 0.9182, 0.9531, 0.5199], ["O", 0.122, 0.9267, 0.6237], ["Al", 0.8288, 0.9899, 0.8137], ["Al", 0.4774, 0.1538, 0.0182], ["O", 0.8132, 0.8116, 0.0888], ["Ti", 0.3312, 0.5515, 0.8503], ["O", 0.3244, 0.1351, 0.0118], ["O", 0.4413, 0.921, 0.6565], ["Ti", 0.0396, 0.1331, 0.1234], ["Ti", 0.6978, 0.7271, 0.7899], ["O", 0.8098, 0.6411, 0.9005], ["O", 0.5014, 0.1813, 0.1748], ["O", 0.2442, 0.0199, 0.8079], ["Ti", 0.9991, 0.033, 0.6515], ["O", 0.8702, 0.0928, 0.3191], ["O", 0.8776, 0.2872, 0.4603], ["Ti", 0.2687, 0.2961, 0.0232], ["Al", 0.2249, 0.664, 0.1023], ["O", 0.827, 0.5341, 0.4693], ["O", 0.839, 0.5295, 0.1284], ["Al", 0.2127, 0.1777, 0.479], ["Ti", 0.6093, 0.9069, 0.0124], ["O", 0.6251, 0.4051, 0.094], ["O", 0.0208, 0.6452, 0.039], ["O", 0.8174, 0.0656, 0.6722], ["O", 0.9773, 0.4663, 0.6066], ["O", 0.2813, 0.7996, 0.5909], ["O", 0.7462, 0.3194, 0.2591], ["O", 0.7326, 0.9787, 0.9278], ["O", 0.3699, 0.6287, 0.1546], ["Ti", 0.0899, 0.5044, 0.96], ["Ti", 0.0964, 0.5458, 0.6865], ["O", 0.534, 0.822, 0.1332], ["O", 0.2232, 0.4111, 0.923], ["O", 0.9973, 0.6835, 0.5034], ["Ti", 0.3357, 0.4902, 0.2337], ["Ti", 0.8247, 0.9534, 0.1662], ["O", 0.7629, 0.5795, 0.6917], ["Ti", 0.5418, 0.2912, 0.5424], ["O", 0.1705, 0.5636, 0.2023], ["O", 0.2498, 0.4966, 0.7173], ["O", 0.8209, 0.2744, 0.0477], ["Ti", 0.8656, 0.6682, 0.0472], ["Al", 0.7745, 0.393, 0.1247], ["O", 0.4289, 0.3046, 0.9842], ["O", 0.69, 0.0194, 0.1325], ["Al", 0.0068, 0.5344, 0.4724], ["Ti", 0.1289, 0.7815, 0.5624], ["Ti", 0.8272, 0.3931, 0.5532], ["Ti", 0.8238, 0.4894, 0.802], ["O", 0.1564, 0.553, 0.5303], ["Ti", 0.4047, 0.797, 0.2094], ["O", 0.7854, 0.7666, 0.489], ["O", 0.0775, 0.8511, 0.4053], ["Ti", 0.0146, 0.529, 0.2061], ["Ti", 0.5732, 0.3078, 0.2465], ["Al", 0.2013, 0.9449, 0.1725], ["O", 0.1399, 0.9864, 0.0437], ["Ti", 0.2792, 0.9682, 0.667], ["O", 0.2888, 0.0905, 0.5788], ["O", 0.2876, 0.1661, 0.3472], ["O", 0.8437, 0.1461, 0.8671], ["O", 0.6113, 0.7832, 0.8984], ["O", 0.8307, 0.3457, 0.7161], ["O", 0.0945, 0.0283, 0.246], ["O", 0.5037, 0.0058, 0.9827], ["O", 0.2747, 0.3616, 0.1614], ["O", 0.4076, 0.6235, 0.5721], ["O", 0.0761, 0.1083, 0.471], ["O", 0.9976, 0.4991, 0.8307], ["O", 0.0933, 0.6961, 0.7005], ["O", 0.034, 0.4262, 0.0741], ["Ti", 0.4113, 0.0948, 0.3001], ["O", 0.9544, 0.671, 0.2634], ["O", 0.4798, 0.4294, 0.246], ["Ti", 0.4314, 0.7464, 0.6614], ["Ti", 0.2923, 0.4525, 0.546], ["O", 0.0128, 0.1814, 0.689], ["O", 0.5337, 0.2519, 0.3856], ["O", 0.127, 0.2003, 0.0016], ["O", 0.6482, 0.9595, 0.5342], ["O", 0.3425, 0.5165, 0.3919], ["O", 0.4652, 0.022, 0.4179], ["O", 0.2248, 0.6176, 0.9583], ["O", 0.2349, 0.7998, 0.1569], ["O", 0.4676, 0.4956, 0.8906], ["O", 0.5993, 0.6002, 0.4369], ["O", 0.4279, 0.7488, 0.3507], ["Al", 0.8714, 0.2034, 0.7326], ["Ti", 0.9939, 0.0134, 0.3801], ["O", 0.3787, 0.6926, 0.7943], ["O", 0.6006, 0.7204, 0.6596], ["O", 0.5389, 0.158, 0.6151], ["O", 0.9909, 0.2439, 0.2159], ["Ti", 0.759, 0.1433, 0.9988], ["O", 0.218, 0.3258, 0.5134], ["Ti", 0.5696, 0.3819, 0.9518], ["Al", 0.2067, 0.0702, 0.9427], ["Ti", 0.7768, 0.9093, 0.5797], ["Al", 0.4513, 0.6228, 0.4287], ["O", 0.0106, 0.46, 0.3404], ["O", 0.6151, 0.2102, 0.9597], ["O", 0.9758, 0.966, 0.7879], ["O", 0.9068, 0.0573, 0.0785], ["Al", 0.5126, 0.0198, 0.5611], ["O", 0.878, 0.8894, 0.3003], ["O", 0.7045, 0.4338, 0.8802], ["Ti", 0.9394, 0.7679, 0.3811], ["Ti", 0.7135, 0.6311, 0.5298], ["O", 0.3472, 0.9654, 0.2204]]}, "structure_after_r2scan": {"lattice_angstrom": [[11.629, -0.272, 0.331], [-0.272, 11.212, -0.344], [0.331, -0.344, 11.844]], "sites_fractional": [["Al", 0.84, 0.2437, 0.3197], ["O", 0.6714, 0.4378, 0.5739], ["O", 0.4206, 0.4213, 0.5793], ["O", 0.7552, 0.8603, 0.7046], ["O", 0.9175, 0.9637, 0.4719], ["O", 0.139, 0.9513, 0.5743], ["Al", 0.8431, 0.9714, 0.7845], ["Al", 0.494, 0.1343, 0.0152], ["O", 0.8476, 0.7774, 0.086], ["Ti", 0.3378, 0.5609, 0.8553], ["O", 0.3356, 0.111, 0.0134], ["O", 0.4248, 0.9467, 0.6349], ["Ti", 0.0131, 0.1868, 0.1007], ["Ti", 0.6987, 0.722, 0.7726], ["O", 0.8371, 0.5033, 0.0027], ["O", 0.4963, 0.174, 0.1741], ["O", 0.2346, 0.0335, 0.8081], ["Ti", 0.0098, 0.0456, 0.5903], ["O", 0.8638, 0.0898, 0.294], ["O", 0.8384, 0.2847, 0.4648], ["Ti", 0.2869, 0.2726, 0.0069], ["Al", 0.1988, 0.6434, 0.1168], ["O", 0.8418, 0.549, 0.4907], ["O", 0.8773, 0.4836, 0.1983], ["Al", 0.2166, 0.2115, 0.4848], ["Ti", 0.6057, 0.8838, 0.0007], ["O", 0.6429, 0.4027, 0.0926], ["O", 0.0486, 0.6118, 0.0625], ["O", 0.8358, 0.0651, 0.6532], ["O", 0.9738, 0.4815, 0.6185], ["O", 0.2383, 0.8173, 0.6789], ["O", 0.7361, 0.3008, 0.2402], ["O", 0.7597, 0.9452, 0.9121], ["O", 0.3565, 0.6249, 0.1577], ["Ti", 0.1064, 0.4647, 0.9637], ["Ti", 0.0887, 0.5461, 0.7103], ["O", 0.5073, 0.8254, 0.1167], ["O", 0.2387, 0.3864, 0.9105], ["O", 0.0029, 0.7393, 0.507], ["Ti", 0.3321, 0.4872, 0.2318], ["Ti", 0.8301, 0.9275, 0.1598], ["O", 0.8081, 0.6092, 0.7879], ["Ti", 0.5426, 0.3343, 0.5375], ["O", 0.1697, 0.5221, 0.2072], ["O", 0.2475, 0.5167, 0.7251], ["O", 0.8641, 0.25, 0.0528], ["Ti", 0.9034, 0.6337, 0.117], ["Al", 0.793, 0.3809, 0.1096], ["O", 0.4561, 0.2781, 0.9604], ["O", 0.7002, 0.9837, 0.1126], ["Al", 0.0046, 0.5767, 0.4993], ["Ti", 0.0763, 0.8006, 0.6391], ["Ti", 0.8274, 0.4026, 0.5698], ["Ti", 0.8295, 0.4713, 0.8477], ["O", 0.1496, 0.5991, 0.5635], ["Ti", 0.3817, 0.8, 0.2091], ["O", 0.7767, 0.7667, 0.4863], ["O", 0.0415, 0.9041, 0.2892], ["Ti", 0.0245, 0.4453, 0.2404], ["Ti", 0.5723, 0.3152, 0.2348], ["Al", 0.166, 0.9302, 0.1777], ["O", 0.156, 0.9235, 0.0328], ["Ti", 0.2691, 0.006, 0.6631], ["O", 0.2847, 0.1387, 0.5879], ["O", 0.2943, 0.1992, 0.3545], ["O", 0.872, 0.1221, 0.8541], ["O", 0.6131, 0.7496, 0.8973], ["O", 0.8356, 0.3386, 0.7196], ["O", 0.1012, 0.0927, 0.205], ["O", 0.5156, 0.9862, 0.9544], ["O", 0.2922, 0.3433, 0.1404], ["O", 0.3947, 0.6699, 0.5605], ["O", 0.0804, 0.1337, 0.4583], ["O", 0.0133, 0.4641, 0.8419], ["O", 0.0485, 0.6943, 0.7519], ["O", 0.0566, 0.3674, 0.0698], ["Ti", 0.3946, 0.0993, 0.2928], ["O", 0.9467, 0.682, 0.2662], ["O", 0.4774, 0.4371, 0.2303], ["Ti", 0.3853, 0.78, 0.6735], ["Ti", 0.2852, 0.4924, 0.548], ["O", 0.0292, 0.1798, 0.6755], ["O", 0.5483, 0.2953, 0.385], ["O", 0.1356, 0.1719, 0.994], ["O", 0.642, 0.9752, 0.5244], ["O", 0.3359, 0.5329, 0.3902], ["O", 0.461, 0.042, 0.4053], ["O", 0.2318, 0.6021, 0.9685], ["O", 0.2135, 0.7806, 0.1865], ["O", 0.4646, 0.5127, 0.9186], ["O", 0.5884, 0.6012, 0.4153], ["O", 0.4262, 0.7708, 0.3433], ["Al", 0.8891, 0.1994, 0.7314], ["Ti", 0.0095, 0.0621, 0.3327], ["O", 0.3929, 0.7034, 0.8028], ["O", 0.6207, 0.6676, 0.6517], ["O", 0.5381, 0.1929, 0.5966], ["O", 0.9803, 0.2806, 0.2524], ["Ti", 0.7811, 0.1038, 0.9939], ["O", 0.2006, 0.3631, 0.5216], ["Ti", 0.563, 0.4045, 0.9619], ["Al", 0.2123, 0.035, 0.9555], ["Ti", 0.7711, 0.9226, 0.555], ["Al", 0.4468, 0.6475, 0.4183], ["O", 0.0323, 0.4788, 0.3836], ["O", 0.6489, 0.173, 0.9889], ["O", 0.9766, 0.916, 0.71], ["O", 0.922, 0.0429, 0.0749], ["Al", 0.5105, 0.0458, 0.5415], ["O", 0.8048, 0.8623, 0.2966], ["O", 0.6803, 0.4099, 0.8601], ["Ti", 0.9187, 0.8015, 0.3695], ["Ti", 0.6951, 0.6172, 0.5152], ["O", 0.3147, 0.9674, 0.2282]]}, "run_times": ["r²SCAN and HSE06 on the channel's crystal in our DFT code (8 atoms): 120 s on 16 vCPUs (Intel Xeon).", "melt and quench of the insulator on the channel with PET-MAD, 10 runs (218 atoms): 597 to 5,434 s each on 16 vCPUs (AMD EPYC, Intel Xeon).", "r²SCAN relaxation of the stack in our DFT code, 10 runs (218 atoms): 135 to 480 s each on 16 vCPUs (AMD EPYC, Intel Xeon).", "melt, quench and vibrations of the glass with PET-MAD, on its energy's gradient, 6 runs (114 atoms): 4,438 to 4,756 s each on 4 vCPUs (AMD EPYC).", "r²SCAN relaxation of the glass in our DFT code, 6 runs (114 atoms): 216 to 550 s each on 16 vCPUs (AMD EPYC, Intel Xeon).", "levels of the glass in our DFT code, once with HSE06 and twice with dielectric-dependent PBE0, 6 runs (114 atoms): 362 to 529 s each on 16 vCPUs (AMD EPYC, Intel Xeon)."]}